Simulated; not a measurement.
{"formula": "C36H34N4O4", "space_group": "P-1", "property": "orbital make-up of the electronic states", "method": {"name": "r²SCAN+rVV10, with Löwdin's projections of the states", "program": "our DFT code", "known_error": "In our tests on 61 crystals, our DFT code and VASP agreed within 0.05 eV on a centre and 1 point on a share nine times in ten, but another choice of orbitals often changes a share by 10 to 60% of itself, and typically moves a centre by 0.1 eV, or by 0.3 for an early metal's d and 0.7 for a metal's p."}, "notes": ["Our DFT code projects the states on free atoms' orbitals, made orthogonal by Löwdin's method, and our own script averages over energy, so counts and shares are approximate.", "A shell's centre is the mean energy of the middle 80% of its filled states, over all its element's atoms, and its marks are the means around their 10% and 90% points. Its count includes its share of the bonds, so a formally empty shell has one too.", "Energies are from the valence-band top, and states are counted down to −12 eV. A shell may have gaps between its marks, so its centre is a mean and needn't be a level. Weight in a distant band can pull a mark far out, and the centre too.", "The shares of the highest filled and the lowest empty state are means over any states that are degenerate with them. Those within 0.3 eV can differ, since a flatter band nearby can outweigh that state.", "The rest of the states lies in shells that aren't named, such as most elements' outer s, or in no orbital, as between the atoms."], "caution": "Some of these results are doubtful; see the notes after them.", "structure": {"cell": {"a": 7.586, "b": 10.197, "c": 11.086, "alpha": 62.38, "beta": 87.94, "gamma": 68.61}, "sites": [["C", "2i", 0.0266, 0.4532, 0.1817], ["C", "2i", 0.0469, 0.0328, 0.1011], ["C", "2i", 0.0623, 0.2774, 0.2586], ["C", "2i", 0.078, 0.8451, 0.0204], ["C", "2i", 0.0878, 0.0724, 0.2059], ["C", "2i", 0.1297, 0.8723, 0.1234], ["C", "2i", 0.1743, 0.1384, 0.6214], ["C", "2i", 0.1853, 0.2306, 0.679], ["C", "2i", 0.3063, 0.9786, 0.6732], ["C", "2i", 0.3277, 0.1672, 0.7895], ["C", "2i", 0.3603, 0.5917, 0.2738], ["C", "2i", 0.3798, 0.4675, 0.4071], ["C", "2i", 0.4119, 0.7311, 0.6518], ["C", "2i", 0.43, 0.607, 0.7852], ["C", "2i", 0.4587, 0.5521, 0.1781], ["C", "2i", 0.4485, 0.9146, 0.7853], ["C", "2i", 0.4584, 0.0087, 0.8415], ["C", "2i", 0.4921, 0.3088, 0.444], ["H", "2i", 0.0493, 0.4915, 0.2548], ["H", "2i", 0.0392, 0.7478, 0.6703], ["H", "2i", 0.0611, 0.188, 0.5369], ["H", "2i", 0.1264, 0.475, 0.1087], ["H", "2i", 0.0803, 0.3534, 0.6371], ["H", "2i", 0.1194, 0.4732, 0.8748], ["H", "2i", 0.1342, 0.7242, 0.035], ["H", "2i", 0.2081, 0.2038, 0.316], ["H", "2i", 0.2463, 0.7769, 0.3212], ["H", "2i", 0.2316, 0.957, 0.5095], ["H", "2i", 0.305, 0.4961, 0.4825], ["H", "2i", 0.3373, 0.2403, 0.8333], ["H", "2i", 0.3509, 0.6355, 0.8593], ["H", "2i", 0.4276, 0.0424, 0.0738], ["H", "2i", 0.4519, 0.647, 0.0758], ["H", "2i", 0.4468, 0.208, 0.1732], ["H", "2i", 0.4965, 0.786, 0.4527], ["O", "2i", 0.0365, 0.2305, 0.1577], ["O", "2i", 0.1612, 0.9736, 0.3261], ["N", "2i", 0.2509, 0.7496, 0.2438], ["N", "2i", 0.2918, 0.8918, 0.6105]], "relaxed_in": "r²SCAN+rVV10", "starting_structure": "a measured one from the Crystallography Open Database"}, "values": {"filled_shells": {"C 2p": {"electrons_per_atom": 2.7, "centre_eV": -5.98, "lower_mark_eV": -10.1, "upper_mark_eV": -2.2}, "H 1s": {"electrons_per_atom": 0.6, "centre_eV": -6.86, "lower_mark_eV": -10.6, "upper_mark_eV": -4.3}, "O 2p": {"electrons_per_atom": 4.3, "centre_eV": -5.6, "lower_mark_eV": -9.4, "upper_mark_eV": -3.0}, "N 2p": {"electrons_per_atom": 3.6, "centre_eV": -6.28, "lower_mark_eV": -10.4, "upper_mark_eV": -0.9}}, "shares_within_0.3_eV_of_the_valence_band_top_percent": {"C 2p": 57, "N 2p": 38, "O 2p": 2, "the rest": 3}, "shares_within_0.3_eV_of_the_conduction_band_bottom_percent": {"C 2p": 71, "O 2p": 22, "N 2p": 3, "H 1s": 1, "the rest": 4}, "shares_of_the_highest_filled_state_percent": {"C 2p": 56, "N 2p": 40, "O 2p": 1, "the rest": 2}, "shares_of_the_lowest_empty_state_percent": {"C 2p": 72, "O 2p": 22, "N 2p": 2, "H 1s": 1, "the rest": 4}}, "ground_state": {"method": "r²SCAN+rVV10", "program": "our DFT code", "energy_above_hull_meV_per_atom": 173, "magnetic_order": "none"}, "notes_on_the_results": {"notes": ["What a shell has below the lowest energy that is counted, as in the 2s bands of N, O and F, is left out, so its count can be short. That limit may run through a band here, so the marks and centres of C 2p, H 1s and N 2p may depend on it.", "The remaining notes are on the crystal's structure and ground state.", "Its volume ends 7% smaller than in the measured structure from which it began. The calculation leaves out thermal and zero-point expansion.", "In our tests on crystals of molecules, so narrow a gap in r²SCAN+rVV10 was typically 25 to 40% narrower than HSE06's, which may itself be too narrow."]}, "run_times": {"this_property": ["Our DFT code, r²SCAN+rVV10 single point with density of states (78 atoms, 36 k-points, 336-point k-mesh for the density of states): 3.3 min on 16 vCPUs (AMD EPYC)."]}}